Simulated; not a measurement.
{"formula": "CaFeAgP", "space_group": "P4/nmm", "property": "altermagnetism and spin splitting", "method": {"name": "r²SCAN", "program": "dft", "known_error": "Its classing of a given order agreed with a second analysis for all 137 antiferromagnets in our tests, so it is as sure as the calculated order and structure."}, "notes": ["In the calculated order, spins are opposed in half of the Fe–Fe pairs at 2.69 Å and in all at 3.80 Å. The real crystal's pattern can be another.", "The remaining notes are on the crystal's structure and ground state.", "r²SCAN puts the magnetic metals Cr, Fe and Co too low in energy beside many of their compounds, so one that has been made can seem unstable, most of all where that element is among its competing phases.", "In square sheets of Fe in tetrahedra, r²SCAN gives moments that are too large, and often a gap. Real crystals with such sheets are mostly metals, with smaller moments or, as in FeSe and LiFeAs, no magnetic order.", "r²SCAN can give a metal moments that are too large, or that the real one lacks, and can choose the wrong order."], "caution": "The crystal's structure or ground state is in some doubt; see the notes after the results.", "values": {"is_altermagnet": false, "largest_spin_moment_within_a_sphere_μB": 2.4}, "structure": {"origin_choice": 2, "cell": {"a": 3.805, "c": 10.518}, "sites": [["Ca", "2c", 0.25, 0.25, 0.249], ["Fe", "2a", 0.75, 0.25, 0], ["Ag", "2b", 0.75, 0.25, 0.5], ["P", "2c", 0.25, 0.25, 0.8759]], "relaxed_in": "r²SCAN", "starting_structure": "a calculated one from the Alexandria database"}, "ground_state": {"method": "r²SCAN", "program": "dft", "energy_above_hull_meV_per_atom": 102, "magnetic_order": "antiferromagnetic"}, "notes_on_the_results": {"notes": ["It isn't an altermagnet, since a translation takes one spin's atoms to the other's, which makes the two spins' bands the same at every k-point. None of the orders that were searched is one.", "The remaining notes are on the crystal's structure and ground state.", "In its magnetic order, a distortion strains the crystal by up to 0.9%, which is averaged out in the structure that is given."]}}